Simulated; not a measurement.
{"formula": "SrBi2O6", "space_group": "P-31m", "property": "point defect", "of": {"defect": "interstitial Bi"}, "method": {"name": "HSE06 supercell at one k-point, with the atoms held where r²SCAN left them after a search in PBEsol, and corrected for its size", "program": "VASP 6.6.1, with our DFT code for the band gap and the permittivities, and pydefect 0.10.1 for the correction", "known_error": "This sort of defect wasn't checked systematically, but donors' levels deeper than 0.1 eV were 0.3 eV from measured ones on average, and anion vacancies' 0.5 eV."}, "notes": ["Charges from +5 to +1 were calculated, in a supercell of 54 atoms whose images lie 9.6 Å apart. There, at one mean-value k-point, away from Γ, VASP relaxed 19 defect structures with PBEsol, and then, with r²SCAN, the best at each charge that the defect held. A relaxation stops, often at its first step in the second functional, once it is predicted to gain under 4 meV more in the first or 8 meV in the second, and that gain is counted. One that runs out of steps may have up to 50 meV left. The size correction (after Kumagai and Oba) uses a static permittivity of 7.7 to 12.4 by axis.", "Each charge's spin was chosen in PBEsol, at a k-point that splits degenerate levels, so a higher one may be the true one. Only its likeliest places were calculated, so a lower one may have been missed. Only the nearest neighbours are listed, so longer bonds may be left out.", "The remaining notes are on the crystal's structure and ground state.", "The gap in r²SCAN is typically 20 to 30% too narrow, by our tests."], "caution": "Some of these results are doubtful; see the notes after them.", "values": {"host_band_gap_eV": 2.77, "stable_charges": null, "transition_levels": [{"charges": "+5/+3", "above_valence_band_eV": null, "below_conduction_band_eV": null}, {"charges": "+3/+2", "above_valence_band_eV": 2.06, "below_conduction_band_eV": 0.71}, {"charges": "+2/+1", "above_valence_band_eV": 2.07, "below_conduction_band_eV": 0.7}, {"charges": "+1/0", "above_valence_band_eV": 2.72, "below_conduction_band_eV": 0.05, "kind": "shallow donor"}]}, "structure": {"cell": {"a": 5.571, "c": 5.369}, "sites": [["Sr", "1a", 0, 0, 0], ["Bi", "2d", "1/3", "2/3", 0.5], ["O", "6k", 0.3706, 0, 0.2831]], "relaxed_in": "r²SCAN", "starting_structure": "a measured one from the Crystallography Open Database"}, "ground_state": {"method": "r²SCAN", "program": "our DFT code", "energy_above_hull_meV_per_atom": 21, "magnetic_order": "none"}, "notes_on_the_results": {"notes": ["VASP then ran HSE06 on five of the defect's structures and on the perfect cell, with the atoms held. Those are the states that were stable in r²SCAN or might become so, and the hybrid hasn't tested any other charge. The valence-band top is the perfect cell's highest level, moved by r²SCAN's step from its k-point to the true top, and the gap of 2.8 eV is HSE06's by our DFT code. These values leave out spin–orbit coupling, which widens the ground state's gap by 0.04 eV.", "The study in r²SCAN has these doubts. At a charge of +5, but for the move of the valence-band top to HSE06's, holes are bound hardly more deeply than in the perfect crystal, if at all, and may lie on the host. So that charge isn't counted. Whether a charge more positive than +3 is stable isn't known, since that turns on an energy that this method can't give. The hybrid ran only on its structures, so a level beside a charge of +5 isn't settled here either.", "As the Fermi level rises through the gap, the defect's charge seems to go from +5 to +3, then +2, then +1, then 0. (+5/+3) isn't settled, and came out 0.77 eV above the valence-band top and 2.00 eV below the conduction-band bottom. It takes more than one electron at once (negative U), and there the charge +4 lies 0.29 eV higher. (+3/+2) lies 2.06 eV above the valence-band top and 0.71 eV below the conduction-band bottom. (+2/+1) lies 2.07 eV above the valence-band top and 0.70 eV below the conduction-band bottom. (+1/0) is shallow: no supercell had that charge, and a hydrogen-like model with a calculated band mass of 0.42 free-electron masses binds it by roughly 0.05 eV. No negative state was found to be stable in the gap.", "Counting from the valence-band top, the study from r²SCAN's energies, in the same gap, has (+5/+3) at 0.85 eV; (+3/+2) at 2.03 eV; (+2/+1) at 2.12 eV; (+1/0) shallow, about 0.05 eV from the conduction-band bottom by a hydrogen-like model. Not all of that study's levels are settled.", "At a charge of +3, it has 6 O at 2.33 Å. At a charge of +2, with one unpaired electron and 75% of the atoms' spin on three O and one Bi, it has 6 O at 2.24 to 2.44 Å, and one Bi atom has moved 0.7 Å away from it. At a charge of +1, it has 6 O at 2.18 to 2.54 Å, and one Bi atom has moved 0.9 Å away from it. At a charge of +5, it has 6 O at 2.16 Å.", "At a charge of +5 and +3 at least one starting structure didn't settle, or rearranged the whole cell, and is left out. No run was made at a charge of 0, so a deeper state there isn't ruled out. No run was made at a negative charge, since the search stops where PBEsol shows no level of the defect's own for more electrons, so such a state isn't ruled out. At a charge of +5 the correction for the cell's size is 4.9 eV. It takes the charge as a point, and hasn't been tested here at so high a charge, so what rests on that state is less sure than usual. No search was made for a distortion that traps its electron on the host's atoms, and one so light is taken to stay free.", "A shallow level's depth isn't the hybrid's own, since the model takes its mass and permittivity from the study in r²SCAN. The charge +2 is stable by only 0.01 eV, which is within this method's error, so it may not be stable at all. In such a compound of Bi, HSE06's gap may be too wide as well as too narrow, and the levels' depths err with it.", "The remaining notes are on the crystal's structure and ground state.", "Learned potentials relaxed some other structures of this formula and put them higher, and DFT didn't calculate them, so one may still be lower."]}, "run_times": {"this_property": ["Our DFT code, r²SCAN single point (9 atoms, 80 k-points): 3 s on 4 vCPUs (AMD EPYC 9R45).", "Our DFT code, HSE06 single point with band energies (9 atoms, 80 k-points, bands at 1 k-point): 21 s on 16 vCPUs (AMD EPYC).", "Our DFT code, r²SCAN single point with band energies (9 atoms, 150 k-points, bands at 4 k-points): 7 s on 4 vCPUs (AMD EPYC).", "Our DFT code, r²SCAN DFPT Γ-point phonons, permittivity and Born charges with their ground state (9 atoms, 5×5×5 k-mesh, further k-points of its own for the field's response): 19 s on 16 vCPUs (AMD EPYC).", "pydefect, finite-size charge corrections, 29 runs: 2 to 3 s each on 4 vCPUs, summing to 60 s.", "Its runs, timed or not, include those on the perfect crystal, and the semilocal search for the defect's structures."]}}